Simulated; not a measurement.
{"formula": "NaNbS2", "space_group": "P6_3/mmc", "property": "surface energy and band edges", "of": {"face": "(1 0 -1 4)", "termination": "S, with S at 0.28 Å and Na2Nb2 at 0.52 Å beneath it as cut"}, "method": {"name": "r²SCAN on a slab, with HSE06 for the band edges that are marked so", "program": "dft", "known_error": "In our tests on ten faces, ionisation energies were on average 0.4 eV off in HSE06 and 0.8 in r²SCAN, and up to 1.1 and 1.7 too low (MgO), and seven faces' affinities 0.3 and 0.4 eV off on average, and up to 0.9 and 1.2; the surface energy is untested."}, "notes": ["The band edges given are the crystal's own.", "The surface stress is rough: in our test on one face of a metal, it went from 0.8 to 1.9 N/m with the mesh and the thickness.", "The slab is bare and stoichiometric. A learned potential (PET-OMat) chose its cut and starting positions, from which r²SCAN relaxed it, with its middle held. A reconstruction may have been missed."], "caution": "Some of these results are doubtful; see the notes after them.", "values": {"surface_energy_J_per_m2": 1.13, "ionisation_energy_eV": 3.58, "electron_affinity_eV": 2.78, "ionisation_energy_hse06_eV": 3.77, "electron_affinity_hse06_eV": 2.65, "work_function_eV": 3.57, "gap_at_face_eV": 0.0, "tensile_surface_stress_averaged_over_directions_N_per_m": 0.9, "outer_atoms_move_out_from_slab_middle_A": {"S": 0.11}}, "structure": {"cell": {"a": 3.416, "c": 14.148}, "sites": [["Na", "2a", 0, 0, 0], ["Nb", "2b", 0, 0, 0.25], ["S", "4f", "1/3", "2/3", 0.1402]], "relaxed_in": "r²SCAN", "starting_structure": "a measured one from the Crystallography Open Database", "slab": {"atoms": 64, "thickness_A": 18.2, "surface_cell": {"a": 3.42, "b": 18.45, "gamma": 90.0}}}, "ground_state": {"method": "r²SCAN", "program": "dft", "energy_above_hull_meV_per_atom": 0, "magnetic_order": "none"}, "notes_on_the_results": {"notes": ["Those differ slightly, which adds to the error of any difference between the runs, and can by itself fail a check.", "The face has states of its own at the Fermi level. Moments or a larger reconstruction could open a gap and lower the energy.", "HSE06 was run on a mesh that is coarse for a slab with no gap, so its band edges are less sure.", "The cut breaks 9.5 Na–S (2.80 Å) and 9.5 Nb–S (2.51 Å) bonds per nm², besides 6.3 Nb–Nb (3.42 Å) contacts, for the two new faces together.", "Another cut of this face gives 1.24 J/m².", "The remaining notes are on the crystal's structure and ground state.", "At its size, the gap in r²SCAN is typically 20 to 40% too narrow, by our tests, and can be under half the real one."]}, "run_times": {"this_property": ["The learned potential PET-OMat, first guess at the structure, which DFT may not use (8 atoms): 11 s on 4 vCPUs (AMD EPYC).", "The learned potential PET-OMat, screening and relaxations of candidate slabs, 3 runs (at most 128 atoms): from 53 s (1 face) to 7.5 min (14 faces) on 16 vCPUs (AMD EPYC), summing to 9.3 min.", "r²SCAN relaxation in a fixed cell, 14 runs (cell with vacuum): from 7 s (16 atoms, 28 k-points, 4 steps) to 69 s (64 atoms, 22 k-points, 4 steps) on 16 vCPUs (AMD EPYC), summing to 8.2 min.", "r²SCAN single point, 6 runs: from 11 s (16 atoms, 15 k-points, cell with vacuum) to 54 s (8 atoms, 1,408 k-points) on 4 vCPUs (AMD EPYC), summing to 2.9 min.", "r²SCAN single point, 11 runs: from 15 s (40 atoms, 12 k-points, cell with vacuum) to 81 s (64 atoms, 48 k-points, cell with vacuum) on 16 vCPUs (AMD EPYC), summing to 8.5 min.", "r²SCAN single point (32 atoms, 45 k-points, cell with vacuum): 29 s on 16 vCPUs (AMD EPYC).", "r²SCAN single point with band energies (32 atoms, 45 k-points, bands at 37 k-points, cell with vacuum): 51 s on 16 vCPUs (AMD EPYC).", "HSE06 single point with band energies (8 atoms, 128 k-points, bands at 4 k-points): 16 s on 16 vCPUs (AMD EPYC).", "HSE06 single point (8 atoms, 128 k-points): 17 s on 16 vCPUs (AMD EPYC).", "r²SCAN single point with band energies, 2 runs (8 atoms, bands at 1 k-point): 7 s (128 k-points) and 7 s (162 k-points) on 4 vCPUs (AMD EPYC).", "HSE06 single point, 5 runs (cell with vacuum): from 23 s (16 atoms, 15 k-points) to 3.3 min (40 atoms, 12 k-points) on 16 vCPUs (AMD EPYC), summing to 9.9 min.", "Together these used 10 vCPU-hours.", "These runs were for 5 cuts of its faces together."]}}